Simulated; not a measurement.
{"formula": "Sc2HfP", "space_group": "Cmcm", "property": "Bader charges", "method": {"name": "r²SCAN, with Bader's analysis of the density", "program": "our DFT code", "known_error": "In our tests on over 100 crystals, our DFT code's and VASP's mean charges of an element differed by 0.01 e in the median, and by about 0.3 e at most, in perchlorates, where our DFT code's match a calculation with all the electrons."}, "notes": ["A Bader charge is not an oxidation state: in a salt it's usually smaller, and in an alloy it also counts how the atoms share the space.", "Our own script averages the atoms' charges, and gives any maximum of the density on a bond between two like atoms of a non-metal or metalloid to those atoms.", "Electrons between the atoms, as in an electride, count as an atom's unless the density has a maximum there.", "The values leave out spin–orbit coupling."], "values": {"mean_charges_e": {"Sc": 1.28, "Hf": -0.39, "P": -2.18}, "mean_basin_volumes_Å3": {"Sc": 12.6, "Hf": 28.5, "P": 25.1}}, "structure": {"cell": {"a": 3.572, "b": 10.6, "c": 8.327}, "sites": [["Sc", "8f", 0, 0.1396, 0.0484], ["Hf", "4c", 0, 0.4333, 0.25], ["P", "4c", 0, 0.7438, 0.25]], "relaxed_in": "r²SCAN", "starting_structure": "a calculated one from the Alexandria database"}, "ground_state": {"method": "r²SCAN", "program": "our DFT code", "energy_above_hull_meV_per_atom": 57, "magnetic_order": "none"}, "run_times": {"this_property": ["Our DFT code, r²SCAN single point with Bader charges (8 atoms, 576 k-points): 36 s on 4 vCPUs (AMD EPYC)."]}}